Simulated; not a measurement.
{"formula": "Dy2Pd2In", "space_group": "P4/mbm", "property": "surface energy and work function", "of": {"face": "(1 0 0)", "terminations": ["In, with Pd at 0.98 Å beneath it as cut", "Pd, with Dy at 0.36 Å beneath it as cut"]}, "method": {"name": "r²SCAN on a slab", "program": "our DFT code", "known_error": "In our r²SCAN tests, work functions were 0.2 eV too low on average and up to 0.7 (37 faces of 16 crystals), and five elements' mean surface energies within 21% of measurement; compounds' are untested."}, "notes": ["The surface stress is rough: in our test on one face of a metal, it went from 0.8 to 1.9 N/m with the mesh and the thickness.", "The cut breaks 14.2 Dy–In (3.38 Å), 14.2 Dy–Pd (2.98 Å), 7.1 Pd–In (3.03 Å) and 3.5 Pd–Pd (2.78 Å) bonds per nm², for the two new faces together.", "The slab's two sides differ, so its energy and stress are their means, and any pair of numbers is in the order of the terminations.", "The slab is bare and stoichiometric. A learned potential (PET-OMat) chose its cut and starting positions, from which r²SCAN relaxed it, with its middle held. A reconstruction may have been missed, and no other thickness was tried.", "The remaining notes are on the crystal's structure and ground state.", "Dy is calculated as trivalent, with its 4f electrons held in the core, so their moment and levels are left out. Its PAW file is pslibrary's, regenerated with an added f projector that was set by agreement with VASP."], "caution": "The crystal's structure or ground state is in some doubt; see the notes after the results.", "structure": {"cell": {"a": 7.695, "c": 3.665}, "sites": [["Dy", "4g", 0.1741, 0.6741, 0], ["Pd", "4h", 0.3724, 0.8724, 0.5], ["In", "2b", 0, 0, 0.5]], "relaxed_in": "r²SCAN", "starting_structure": "a calculated one from the Materials Project", "slab": {"atoms": 20, "thickness_A": 15.4, "surface_cell": {"a": 3.67, "b": 7.7, "gamma": 90.0}}}, "values": {"mean_surface_energy_J_per_m2": 1.34, "work_function_eV": [4.13, 3.7], "mean_tensile_surface_stress_averaged_over_directions_N_per_m": 0.6, "outer_atoms_move_out_from_slab_middle_A": [{"In": -0.23}, {"Pd": -0.01}]}, "ground_state": {"method": "r²SCAN", "program": "our DFT code", "energy_above_hull_meV_per_atom": 0, "magnetic_order_without_4f_moments": "none"}, "notes_on_the_results": {"notes": ["Another cut of this face gives 1.33 J/m².", "The remaining notes are on the crystal's structure and ground state.", "Learned potentials relaxed some other structures of this formula and put them higher, and DFT didn't calculate them, so one may still be lower."]}, "run_times": {"this_property": ["The learned potential PET-OMat, first guess at the structure, which DFT may not use (10 atoms): 9 s on 4 vCPUs (AMD EPYC).", "The learned potential PET-OMat, screening and relaxations of candidate slabs, 3 runs (at most 112 atoms): from 49 s (1 face) to 3.4 min (10 faces) on 16 vCPUs (AMD EPYC), summing to 5.2 min.", "Our DFT code, r²SCAN relaxation in a fixed cell, 6 runs (cell with vacuum): from 44 s (20 atoms, 50 k-points, 5 steps) to 5.0 min (60 atoms, 20 k-points, 5 steps) on 16 vCPUs (AMD EPYC), summing to 11 min.", "Our DFT code, r²SCAN single point, 11 runs: from 17 s (10 atoms, 1,080 k-points) to 3.3 min (60 atoms, 45 k-points, cell with vacuum) on 16 vCPUs (AMD EPYC), summing to 12 min.", "Together these used 7.3 vCPU-hours.", "These runs were for 6 cuts of its faces together."]}}